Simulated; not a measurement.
{"formula": "Tb3O2(SeO3)2Cl", "space_group": "Pnma", "property": "band gap under pressure", "method": {"name": "r²SCAN, from cells of slightly less and more volume with the shape and atoms relaxed, at 0 K", "program": "our DFT code", "known_error": "In our tests of r²SCAN on nine mostly stiff crystals without moments, the gap's dE/d ln V was on average 1.0 eV from the measured one and its dE/dP 7 meV per GPa, though a soft crystal's error per GPa can be many times that; none of those tests used our PAW files with 4f in the core."}, "notes": ["The remaining notes are on the crystal's structure and ground state.", "Tb is calculated as trivalent, with its 4f electrons held in the core, so their moment and levels are left out. Its PAW file is pslibrary's, regenerated with an added f projector that was set by agreement with VASP.", "Tb's filled 4f level can really lie above the anions' bands, and narrow the gap greatly.", "The gap in r²SCAN is usually too narrow, unless a real 4f level lies inside it."], "caution": "Some of these results are doubtful; see the notes after them.", "structure": {"cell": {"a": 5.337, "b": 15.293, "c": 10.73}, "sites": [["Tb", "4c", 0.0289, 0.25, 0.1417], ["Tb", "8d", 0.0105, 0.0761, 0.3663], ["Se", "8d", 0.0425, 0.5983, 0.1259], ["Cl", "4c", 0.0813, 0.25, 0.497], ["O", "8d", 0.1171, 0.0095, 0.8174], ["O", "8d", 0.1223, 0.1284, 0.0018], ["O", "8d", 0.1967, 0.05, 0.5605], ["O", "8d", 0.2304, 0.6582, 0.7515]], "relaxed_in": "r²SCAN", "starting_structure": "a calculated one from the Materials Project"}, "values": {"gap_slope_with_pressure_meV_per_GPa": null, "gap_slope_with_log_volume_eV": null, "least_direct_gap_slope_with_log_volume_eV": null, "hydrostatic_bulk_modulus_GPa": 73.0}, "ground_state": {"method": "r²SCAN", "program": "our DFT code", "energy_above_hull_meV_per_atom": 0, "band_gap_eV": 4.56, "magnetic_order_without_4f_moments": "none"}, "notes_on_the_results": {"notes": ["With 2% less and more volume (steps of 0.02 in ln V), and the shape and atoms relaxed, the pressure changes by +1.61 and −1.31 GPa, which is a bulk modulus of 73.0 GPa. Each 1% of volume changes a by 0.42%, b by −0.03% and c by 0.61%.", "The r²SCAN gap changes by −95 meV when squeezed and by +86 meV when stretched. Those make no single slope. The squeezed side alone gives a dE/d ln V of 4.76 eV and the stretched side 4.31, and neither counts as a result.", "The least direct gap changes by −96 meV when squeezed and by +87 meV when stretched. Those make no single slope. The squeezed side alone gives a dE/d ln V of 4.81 eV and the stretched side 4.34, and neither counts as a result."]}, "run_times": {"this_property": ["Our DFT code, r²SCAN relaxation in a fixed cell, 6 runs (56 atoms, 48 k-points): from 71 s (4 steps) to 1.9 min (6 steps) on 16 vCPUs (Intel Xeon), summing to 9.6 min.", "Our DFT code, r²SCAN single point with band energies, 3 runs (56 atoms, 12 k-points, bands at 50 k-points): 69 to 78 s each on 16 vCPUs (Intel Xeon), summing to 3.8 min.", "Together these used 3.6 vCPU-hours."]}}